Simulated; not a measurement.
{"formula": "Cs2Mg(SO4)2·6H2O", "space_group": "P2_1/c", "property": "refractive index and optical absorption", "method": {"name": "r²SCAN by independent particles, moved to HSE06's gap, without excitons, local fields, phonons or spin–orbit coupling", "program": "dft", "known_error": "In our tests on 54 crystals with direct gaps over 1.2 eV, it missed the refractive index measured below the gap by 3% on average, while Abbe numbers were about a quarter too high, and absorption near the edge was often only half the measured."}, "notes": ["The onsets share the error of HSE06's gap. In our tests on 19 crystals other than halides to which it gave over 6 eV, HSE06 missed the measured gap, mostly an edge of absorption, by 0.65 eV on average, and was usually too narrow.", "The remaining notes are on the crystal's structure and ground state.", "The gap in r²SCAN is typically 20 to 30% too narrow, by our tests."], "values": {"refractive_index_at_long_wavelengths": 1.51, "electronic_permittivity": 2.27, "refractive_index_at_589_nm": 1.52, "birefringence_at_long_wavelengths": 0.01, "birefringence_at_589_nm": 0.01, "abbe_number": 82, "onset_of_direct_absorption_at_1_per_μm_eV": 8.11, "onset_above_band_gap_eV": 1.17, "onset_of_direct_absorption_at_10_per_μm_eV": 8.92, "direct_absorption_at_589_nm_per_μm": 0, "efficiency_of_an_ideal_solar_cell_0.5_μm_thick_by_direct_absorption_percent": 0.0}, "measured": ["Measured: refractive index 1.497 (monoclinic Tutton's salt, single crystal, at 486.1 nm, greatest principal value).", "Measured: refractive index 1.4832 (single crystal, at 656 nm, least principal value).", "Measured: refractive index 1.4956 (single crystal, at 434 nm, least principal value)."], "structure": {"cell": {"a": 6.36, "b": 12.817, "c": 9.302, "beta": 106.96}, "sites": [["Cs", "4e", 0.3529, 0.1445, 0.6299], ["Mg", "2a", 0, 0, 0], ["H", "4e", 0.019, 0.6827, 0.6515], ["H", "4e", 0.0754, 0.5963, 0.7748], ["H", "4e", 0.0866, 0.1291, 0.2357], ["H", "4e", 0.3181, 0.0988, 0.2123], ["H", "4e", 0.3117, 0.639, 0.5216], ["H", "4e", 0.3362, 0.561, 0.4009], ["S", "4e", 0.2598, 0.6461, 0.1033], ["O", "4e", 0.0033, 0.1084, 0.8315], ["O", "4e", 0.06, 0.6829, 0.141], ["O", "4e", 0.1605, 0.1083, 0.1616], ["O", "4e", 0.1973, 0.5803, 0.9671], ["O", "4e", 0.2909, 0.5652, 0.4927], ["O", "4e", 0.3899, 0.7371, 0.0806], ["O", "4e", 0.3981, 0.583, 0.2305]], "relaxed_in": "r²SCAN", "starting_structure": "a measured one from the Crystallography Open Database"}, "ground_state": {"method": "r²SCAN", "program": "dft", "energy_above_hull_meV_per_atom": 0, "magnetic_order": "none"}, "notes_on_the_results": {"notes": ["Every transition is moved up by 1.17 eV, which makes the least direct gap 6.95 eV, as in HSE06. That is also its band gap, to within 0.02 eV.", "The transition across r²SCAN's least direct gap, at Γ, is forbidden or nearly so: its Kane energy 2|p|²/m is under 0.01 eV. The first transition at that point whose mean Kane energy is 1 eV or more lies 1.70 eV higher.", "Direct absorption that is under 1 per μm, but can still matter in a thick piece, begins at the least direct gap of 6.95 eV.", "Some polarisation reaches 1 per μm at 8.05 eV, and at 8.40 eV all of them do, a spread of 0.36 eV. The first polarisation lies at 41° from a and the last at 24° from c, 90° apart.", "Up to 14 eV, the mean ε₂, smoothed by 0.1 eV, has a peak of 2.4 at 11.4 eV."]}, "run_times": {"this_property": ["HSE06 single point with band energies (62 atoms, 8 k-points, bands at 5 k-points): 30 s on 32 vCPUs (AMD EPYC).", "r²SCAN single point with independent-particle optics (62 atoms, 36 k-points, 18-point k-mesh for the optics, 311 bands, k·p interpolation between the k-points): 59 s on 16 vCPUs (AMD EPYC).", "r²SCAN single point with independent-particle optics (62 atoms, 36 k-points, 1 k-point for the optics, 116 empty bands): 29 s on 16 vCPUs (AMD EPYC).", "Together these used 39 vCPU-minutes."]}}